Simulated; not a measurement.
{"material": "amorphous Ge₃₁Sb₇Te₃₂Se₃₀", "nominal_atomic_percent": {"Ge": 31.0, "Sb": 7.0, "Se": 30.0, "Te": 32.0}, "how_its_cells_were_made": "A learned potential (a NEP) cooled 6 melts of about 100 atoms (starting temperature 1200 K) at 0.7 K/ps, under 0.3 GPa, and another, PET-MAD, annealed them. VASP, in r²SCAN+rVV10 without spin, then relaxed each glass's atoms and volume at 0 K. The melts were cooled under a load, which was chosen to bring six trial glasses near their measured densities. So fast a quench leaves more disorder than a real glass has, and the composition may really crystallise or unmix.", "cells": 6, "density": {"method": "The volume that VASP's r²SCAN+rVV10 gave after the learned potential's quench.", "known_error": "It was about 4% under the measured density in 32 chalcogenide glasses and films.", "g_per_cm3": 5.02}, "thermal_conductivity": {"method": "Calculated by the harmonic theory of Allen and Feldman, in r²SCAN+rVV10 without spin, by our plane-wave PAW DFT code. That relaxed each cell's atoms again at its volume, to 0.003 eV/Å, and found its force constants by perturbation theory, at 300 eV and Γ. They were interpolated to 4×4×4 wavevectors, with the long-ranged forces of the Born charges. Those forces are left out in cell 3, where the filled and empty levels at that k-point, which may be a defect's, lie within 0.5 eV, and the levels there are smeared by 0.05 eV. A mode's diffusivity sums its couplings to the others by the heat flux, and we gave that sum's delta function a Gaussian's standard deviation of 0.33 to 0.35 meV, which is four spacings of the lower half of the modes. The modes have Bose–Einstein statistics, and the structure is frozen at every temperature. Anharmonicity, the long free paths of sound waves, any electrons' heat and a film's interfaces are left out.", "known_error": "It usually reads low, and it failed its check on changes. For about 35 chalcogenide glasses and films at room temperature, it gave a median of about 0.75 of the measured value, and 0.6 to 1.15 for eight in ten. Most bulk selenides read about 0.7, as did Ge₂Sb₂Te₅, the best-measured film, while one laboratory's films and two Te-rich glasses mostly read high. It followed the changes among bulk Ge–Ga–Se glasses, but among like tellurides it did worse than assuming none. Other temperatures are unchecked, and many such glasses soften or crystallise below 600 K.", "numerical_tests": "In tests on about ten chalcogenide cells, another k-point moved the value at 300 K by up to 4%, and the recommended 500 eV by about 1% at most. Leaving out the Born charges' forces lowered it by 2 to 6%. VASP's force constants, with our own sum, gave 7% more in one cell. Twice the atoms moved GeSe₂'s by −1 ± 3%.", "at_300_k_w_per_m_k": 0.144, "its_standard_error_over_the_cells": 0.001, "by_cell_at_300_k_w_per_m_k": {"1": 0.14, "2": 0.146, "3": 0.14, "4": 0.146, "5": 0.145, "6": 0.146}, "thermal_diffusivity_at_300_k_mm2_per_s": 0.115, "by_temperature_w_per_m_k": {"100 K": 0.133, "150 K": 0.139, "200 K": 0.142, "250 K": 0.143, "300 K": 0.144, "400 K": 0.145, "500 K": 0.145, "600 K": 0.145}}, "minimum_thermal_conductivity": {"method": "Cahill and Pohl's formula, for comparison, with the speeds of sound from Voigt's averages of VASP's r²SCAN+rVV10 elastic constants. For those a learned potential proposed how the ions follow a strain.", "known_error": "It reads high. For about 35 chalcogenides, the value at 300 K was a median 1.3 times the measured one, and 1.1 to 2.1 for eight in ten. Such cells' Young's moduli average about 14% under the measured ones, so the speeds are probably a little low.", "longitudinal_and_transverse_speeds_km_per_s": [2.34, 1.27], "at_300_k_w_per_m_k": 0.27, "at_high_temperature_w_per_m_k": 0.27}, "thermodynamics": {"method": "Our harmonic sums over the same r²SCAN+rVV10 modes of our DFT code, at constant volume.", "known_error": "They weren't checked against measurements. They leave out anharmonicity, expansion, the glass transition and the configurational entropy.", "heat_capacity_j_per_g_k": {"100 K": 0.194, "150 K": 0.225, "200 K": 0.239, "250 K": 0.246, "300 K": 0.25, "400 K": 0.255, "500 K": 0.257, "600 K": 0.258}, "vibrational_entropy_at_300_k_j_per_k_and_mole_of_atoms": 43.9, "zero_point_energy_mev_per_atom": 23.5}, "vibrations": {"method": "Our sums over the same harmonic r²SCAN+rVV10 modes and Allen–Feldman diffusivities of our DFT code, with the cells pooled. A participation ratio is 1 where all atoms share a mode's energy equally.", "known_error": "They weren't checked against measurements. In four cells of various glasses, VASP's wavenumbers agreed within about 5 cm⁻¹ (root mean square). So small a cell describes the lowest band poorly, and overstates a localised mode's participation ratio.", "columns": ["per cent of the modes", "their mean diffusivity in mm²/s", "per cent of the conductivity at 300 K", "their mean participation ratio at Γ", "per cent of the infrared intensity at Γ, by the Born charges of cells 1, 2, 4, 5 and 6"], "by_wavenumber_per_cm": {"0 to 20": [2.4, 0.495, 10.9, 0.33, 0.4], "20 to 40": [9.4, 0.29, 24.8, 0.43, 2.1], "40 to 60": [12.7, 0.21, 24.1, 0.46, 3.8], "60 to 80": [13.5, 0.155, 18.9, 0.46, 5.8], "80 to 100": [11.1, 0.102, 10.2, 0.41, 6.6], "100 to 120": [6.4, 0.057, 3.3, 0.26, 7.0], "120 to 140": [5.3, 0.036, 1.7, 0.17, 7.4], "140 to 160": [5.7, 0.022, 1.1, 0.14, 6.6], "160 to 180": [6.2, 0.023, 1.2, 0.13, 9.2], "180 to 200": [4.5, 0.016, 0.6, 0.09, 8.6], "200 to 220": [5.7, 0.022, 1.1, 0.11, 8.9], "220 to 240": [5.1, 0.019, 0.8, 0.1, 10.1], "240 to 260": [4.3, 0.022, 0.8, 0.1, 11.2], "260 to 280": [3.7, 0.013, 0.4, 0.08, 6.0], "280 to 300": [3.2, 0.009, 0.2, 0.07, 5.2], "300 to 320": [0.7, 0.002, 0.0, 0.03, 1.2]}}, "dielectric_response": {"method": "Perturbation theory in r²SCAN+rVV10 by our DFT code, on one shifted k-point, with the ions' part from the harmonic modes at Γ. One soft mode can dominate that part in a cell, so these are medians over cells 1, 2, 4, 5 and 6.", "known_error": "These weren't checked against measurements, and defect levels in a quenched cell's gap can inflate them. In 99 chalcogenide cells the electronic constant was a median 6% above that of a method in VASP, and the static one 9%. In cells 1, 2, 4, 5 and 6, the program warned that the k-points may be too few for this response.", "electronic_dielectric_constant": 12.1, "static_dielectric_constant": 21.1, "mean_born_charges_e": {"Ge": 2.25, "Sb": 2.63, "Se": -1.81, "Te": -1.08}}, "run_times": ["r²SCAN+rVV10 relaxation, perturbation theory with a field and Allen–Feldman sums in our DFT code, 5 runs (96 to 101 atoms): 1,058 to 2,734 s each on 16 vCPUs (AMD EPYC).", "r²SCAN+rVV10 relaxation, perturbation theory and Allen–Feldman sums in our DFT code (99 atoms): 1,180 s on 16 vCPUs (AMD EPYC)."]}